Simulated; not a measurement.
{"formula": "SrNiPdO4", "space_group": "Imma", "property": "electric field gradients and quadrupole couplings", "method": {"name": "r²SCAN+U (U = 2.4 eV on Ni)", "program": "our DFT code", "known_error": "In our tests on 74 crystals, none a known magnet or with a U, 83 quadrupole couplings lay typically 10% from the measured ones, but small ones can be far off, and in four salts with nearly degenerate d orbitals Fe's Mössbauer splittings were mostly 1.6 to 3 times too large."}, "notes": ["The gradients are for atoms at rest. Vzz is the tensor's principal value of largest size. A coupling is the size of eQVzz/h, for the isotope's tabulated quadrupole moment Q (Stone, IAEA, INDC(NDS)-0833, 2021). A site's number counts its element's sites in the structure's order.", "The gradient at Ni is less sure than the known error says. In our repeats of gradients over 0.3 × 10²¹ V/m² that passed our other checks, our DFT code's and VASP's sizes differed by over a quarter at 17 of 48 sites of Ni and 12 of 44 of Ir, against 4% of all others.", "The gradients are those of the magnetic state, whose order, uneven filling of the orbitals or slight distortion can give a site a gradient or an asymmetry that the structure's symmetry forbids. Where it makes a site's atoms differ, the largest is given. An NQR line leaves out the hyperfine field of that order, which would split it.", "The remaining notes are on the crystal's structure and ground state.", "In our tests on oxides of divalent Mn or Ni, the gap in r²SCAN with a U was mostly too narrow, by up to 1.8 eV.", "r²SCAN+U can choose the wrong magnetic order, or give one to a crystal that really has none."], "caution": "The crystal's structure or ground state is in some doubt; see the notes after the results.", "values": {"sites": {"Sr": {"Vzz_1e21_V_per_m2": -9.27, "asymmetry": 0.27, "isotope": "87Sr", "quadrupole_coupling_size_MHz": 68.3, "highest_NQR_line_MHz": 11.3}, "Ni": {"Vzz_1e21_V_per_m2": 7.57, "asymmetry": 0.05, "isotope": "61Ni", "quadrupole_coupling_size_MHz": 29.6, "highest_NQR_line_MHz": 14.8}, "Pd": {"Vzz_1e21_V_per_m2": null}, "O1": {"Vzz_1e21_V_per_m2": 11.2, "asymmetry": 0.5, "Vzz_axis": "towards a neighbouring Pd", "isotope": "17O", "quadrupole_coupling_size_MHz": 6.96, "highest_NQR_line_MHz": 2.0}, "O2": {"Vzz_1e21_V_per_m2": -12.5, "asymmetry": 0.33, "Vzz_axis": "at 82° to its shortest bond (to Pd)", "isotope": "17O", "quadrupole_coupling_size_MHz": 7.72, "highest_NQR_line_MHz": 2.27}}}, "structure": {"cell": {"a": 6.095, "b": 6.147, "c": 9.713}, "sites": [["Sr", "4e", 0, 0.25, 0.6364], ["Ni", "4c", 0.25, 0.25, 0.25], ["Pd", "4a", 0, 0, 0], ["O", "8h", 0, 0.0273, 0.208], ["O", "8i", 0.213, 0.25, 0.0241]], "relaxed_in": "r²SCAN+U (U = 2.4 eV on Ni)", "starting_structure": "a calculated one from the Alexandria database"}, "ground_state": {"method": "r²SCAN+U", "program": "our DFT code", "energy_above_hull_meV_per_atom": 102, "magnetic_order": "ferromagnetic", "kind_of_order_is_decided_in_this_method": false}, "notes_on_the_results": {"notes": ["In 10²¹ V/m², Vzz comes out as −6.96 (asymmetry 0.18) at Pd. That isn't given as a value, since it's what is left of large parts that cancel, on which our codes have disagreed.", "By Löwdin's projections, O1's p orbital along the axis of Vzz holds 1.50 electrons, and the two across it 1.77 each on average; O2's p orbital along the axis of Vzz holds 1.83 electrons, and the two across it 1.55 each on average. These counts move charge from anions to cations, so they compare only between sites with like neighbours, and to about 0.03 electron. In our tests such counts followed large changes of a gradient, but not always those of about 10%.", "The remaining notes are on the crystal's structure and ground state.", "The magnetic order is undecided, since the lowest states are too close to rank with confidence.", "The gap depends on the order: in r²SCAN+U and on the same k-points, another state, with opposed spins and no net moment, has a gap that is 0.13 eV wider."]}, "run_times": {"this_property": ["Our DFT code, r²SCAN+U single point with electric field gradients (14 atoms, 6×6×6 k-mesh, spin-polarised): 23 s on 16 vCPUs (AMD EPYC).", "Our DFT code, r²SCAN+U single point (14 atoms, 6×6×6 k-mesh, spin-polarised): 25 s on 16 vCPUs (AMD EPYC).", "Together these used 13 vCPU-minutes."]}}